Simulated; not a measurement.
{"material": "Ir in Cu", "family": "solutes and stacking faults in copper", "design": {"metal": "Cu", "solute": "Ir"}, "subject": "A solute's effect on the intrinsic stacking fault of an fcc metal", "method": "The DFT code: r²SCAN with PAW at 420 eV and Gaussian smearing of 0.2 eV, extrapolated to none. Periodic stacks of six close-packed layers of four atoms, with and without an intrinsic fault, have their atoms relaxed in a fixed cell, on a mesh of 15×15×5 k-points, or 17×17×6 in Cu. A solute's volume comes from the stress in a cube of 108 atoms, which the learned potential PET-OMat relaxes first. It has 6×6×6 k-points, or 3×3×3 where a solute off centre leaves too little symmetry, which moved three solutes' volumes by 0.3 to 0.8 Å³. Solutes from Ti to Co, Nb to Ru and Ta to Os are given a starting spin. If PET-OMat finds that a rattle lowers any stack with the solute, all four start from its rattled minima. Those stacks, and the ones with spin in Ag or Au, have 11×11×4 k-points, or 13×13×5 in Cu. Those with Fe or Co have 9×9×3, which moved their unrelaxed slopes by under 0.2 mJ/m². They are also relaxed from four random fillings of that atom's d shell, and the lowest state counts.", "check_against_measurements": {"summary": "Six pure metals' faults were compared with the medians of electron microscopy's values (among them Cockayne 1971, Stobbs 1971, Jenkins 1972, Carter 1977, Mills 1989 and Balk 2001), and the ratio between two of them was about 30% off. Five solutes' slopes were 1.6 mJ/m² off for each at.%, against 2.7 for predicting no change: Sn in Ag (Ruff 1967), and in Cu, where ours were all steeper, Al (Carter 1977 and others), Mn (Phil. Mag. A 56, 161, 1987), Zn (Howie 1961) and Ge (J. Phys. Soc. Japan 18 Suppl. II, 118, 1963), the last two being single alloys of 8 to 10 at.% that we set against other studies' pure Cu. A sixth, Mg in Al (Kritzinger 1967), whose measured change is within its own error, was missed by 36. Those slopes took the pure metal as the zero. After tests in thicker stacks the third layer replaced it, and the same five are then 0.95 mJ/m² off, which is no fresh test. Differences between solutes were tested only within Cu, while nothing checks a solute in Au or the added volume.", "properties": {"slope of the stacking-fault energy": {"bar": "missed, with an error of 1.6 mJ/m² on five solutes in Cu and Ag, which is just at the bar and beats the 2.7 of predicting no change, though counting an imprecise measurement in Al would make both about 15, and the slope's zero has since been changed", "least_change_taken_as_resolved": "2.4 mJ/m² per at.%"}}}, "limits": "All is at 0 K. The solute takes the place of a metal atom and lies at random, so it doesn't gather at the fault, and whether it would dissolve or precipitate isn't tested. Each solute has six images of itself two bond lengths away in its layer, with their spins parallel. The third layer is the slope's zero, which leaves out whatever the solute does from afar, as by swelling the lattice. For six solutes in Cu, five of them picked since their third layer lay far from the pure metal's value, stacks of twelve layers gave slopes within 1.0 mJ/m² of these with their own farthest layer as the zero, and within 2.6 with the pure metal as the zero. All four slopes that were checked in Cu were 0.4 to 1.2 mJ/m² too negative, so the sign of a slope smaller than that is unsure. Lower states are sought only in the stacks with Fe or Co, from four other starts, which may miss one. Any other cell with spin starts from one state.", "values": [{"property": "volume that one dissolved atom adds", "value": 3.794, "unit": "Å³"}, {"property": "stacking-fault energy of the pure metal", "value": 51.074, "unit": "mJ/m²"}, {"property": "slope of the stacking-fault energy", "value": 2.669, "unit": "mJ/m² per at.%"}], "report": "Cu is fcc here, with a = 3.577 Å and a bulk modulus of 163 GPa.\nIn the grain, Ir (in place of one Cu, 12 neighbours at 2.56 Å and the next at 3.59) changes the volume by +3.79 Å³, or +33% of one Cu atom's. The learned potential PET-OMat relaxed that cell, and r²SCAN's forces on it were too small to ask for a further step.\nAt 0 K, the intrinsic stacking fault of pure Cu costs 51.1 mJ/m². With Ir as a quarter of the first, second or third layer from the fault, it costs 91.7, 80.8 or 69.6. In so thin a stack the solute's images can shift all three alike, so the third is taken as the zero. A random solution has the first two's differences from it on both sides of the fault, so each at.% changes the fault's energy by +2.67 mJ/m².", "cells": [{"cell": "clean grain", "dft_version": "0.2.0", "k_mesh": [6, 6, 6], "energy_eV": -716173.368090774, "stress_GPa": [[-0.0239, 0.0, -0.0], [0.0, -0.0239, -0.0], [-0.0, -0.0, -0.0239]], "total_site_moment_bohr_magnetons": 0.0, "start_made_by": "the ideal lattice", "start_angstrom": {"symbols": ["Cu", "Cu", "Cu", "Cu", "Cu", "Cu", "Cu", "Cu", "Cu", "Cu", "Cu", "Cu", "Cu", "Cu", "Cu", "Cu", "Cu", "Cu", "Cu", "Cu", "Cu", "Cu", "Cu", "Cu", "Cu", "Cu", "Cu", "Cu", "Cu", "Cu", "Cu", "Cu", "Cu", "Cu", "Cu", "Cu", "Cu", "Cu", "Cu", "Cu", "Cu", "Cu", "Cu", "Cu", "Cu", "Cu", "Cu", "Cu", "Cu", "Cu", "Cu", "Cu", "Cu", "Cu", "Cu", "Cu", "Cu", "Cu", "Cu", "Cu", "Cu", "Cu", "Cu", "Cu", "Cu", "Cu", "Cu", "Cu", "Cu", "Cu", "Cu", "Cu", "Cu", "Cu", "Cu", "Cu", "Cu", "Cu", "Cu", "Cu", "Cu", "Cu", "Cu", "Cu", "Cu", "Cu", "Cu", "Cu", "Cu", "Cu", "Cu", "Cu", "Cu", "Cu", "Cu", "Cu", "Cu", "Cu", "Cu", "Cu", "Cu", "Cu", "Cu", "Cu", "Cu", "Cu", "Cu", "Cu"], "cell": [[10.7304, 0.0, 0.0], [0.0, 10.7304, 0.0], [0.0, 0.0, 10.7304]], "positions": [[0.0, 0.0, 0.0], [0.0, 1.7884, 1.7884], [1.7884, 0.0, 1.7884], [1.7884, 1.7884, 0.0], [0.0, 0.0, 3.5768], [0.0, 1.7884, 5.3652], [1.7884, 0.0, 5.3652], [1.7884, 1.7884, 3.5768], [0.0, 0.0, 7.1536], [0.0, 1.7884, 8.942], [1.7884, 0.0, 8.942], [1.7884, 1.7884, 7.1536], [0.0, 3.5768, 0.0], [0.0, 5.3652, 1.7884], [1.7884, 3.5768, 1.7884], [1.7884, 5.3652, 0.0], [0.0, 3.5768, 3.5768], [0.0, 5.3652, 5.3652], [1.7884, 3.5768, 5.3652], [1.7884, 5.3652, 3.5768], [0.0, 3.5768, 7.1536], [0.0, 5.3652, 8.942], [1.7884, 3.5768, 8.942], [1.7884, 5.3652, 7.1536], [0.0, 7.1536, 0.0], [0.0, 8.942, 1.7884], [1.7884, 7.1536, 1.7884], [1.7884, 8.942, 0.0], [0.0, 7.1536, 3.5768], [0.0, 8.942, 5.3652], [1.7884, 7.1536, 5.3652], [1.7884, 8.942, 3.5768], [0.0, 7.1536, 7.1536], [0.0, 8.942, 8.942], [1.7884, 7.1536, 8.942], [1.7884, 8.942, 7.1536], [3.5768, 0.0, 0.0], [3.5768, 1.7884, 1.7884], [5.3652, 0.0, 1.7884], [5.3652, 1.7884, 0.0], [3.5768, 0.0, 3.5768], [3.5768, 1.7884, 5.3652], [5.3652, 0.0, 5.3652], [5.3652, 1.7884, 3.5768], [3.5768, 0.0, 7.1536], [3.5768, 1.7884, 8.942], [5.3652, 0.0, 8.942], [5.3652, 1.7884, 7.1536], [3.5768, 3.5768, 0.0], [3.5768, 5.3652, 1.7884], [5.3652, 3.5768, 1.7884], [5.3652, 5.3652, 0.0], [3.5768, 3.5768, 3.5768], [3.5768, 5.3652, 5.3652], [5.3652, 3.5768, 5.3652], [5.3652, 5.3652, 3.5768], [3.5768, 3.5768, 7.1536], [3.5768, 5.3652, 8.942], [5.3652, 3.5768, 8.942], [5.3652, 5.3652, 7.1536], [3.5768, 7.1536, 0.0], [3.5768, 8.942, 1.7884], [5.3652, 7.1536, 1.7884], [5.3652, 8.942, 0.0], [3.5768, 7.1536, 3.5768], [3.5768, 8.942, 5.3652], [5.3652, 7.1536, 5.3652], [5.3652, 8.942, 3.5768], [3.5768, 7.1536, 7.1536], [3.5768, 8.942, 8.942], [5.3652, 7.1536, 8.942], [5.3652, 8.942, 7.1536], [7.1536, 0.0, 0.0], [7.1536, 1.7884, 1.7884], [8.942, 0.0, 1.7884], [8.942, 1.7884, 0.0], [7.1536, 0.0, 3.5768], [7.1536, 1.7884, 5.3652], [8.942, 0.0, 5.3652], [8.942, 1.7884, 3.5768], [7.1536, 0.0, 7.1536], [7.1536, 1.7884, 8.942], [8.942, 0.0, 8.942], [8.942, 1.7884, 7.1536], [7.1536, 3.5768, 0.0], [7.1536, 5.3652, 1.7884], [8.942, 3.5768, 1.7884], [8.942, 5.3652, 0.0], [7.1536, 3.5768, 3.5768], [7.1536, 5.3652, 5.3652], [8.942, 3.5768, 5.3652], [8.942, 5.3652, 3.5768], [7.1536, 3.5768, 7.1536], [7.1536, 5.3652, 8.942], [8.942, 3.5768, 8.942], [8.942, 5.3652, 7.1536], [7.1536, 7.1536, 0.0], [7.1536, 8.942, 1.7884], [8.942, 7.1536, 1.7884], [8.942, 8.942, 0.0], [7.1536, 7.1536, 3.5768], [7.1536, 8.942, 5.3652], [8.942, 7.1536, 5.3652], [8.942, 8.942, 3.5768], [7.1536, 7.1536, 7.1536], [7.1536, 8.942, 8.942], [8.942, 7.1536, 8.942], [8.942, 8.942, 7.1536]]}, "relaxed_by_dft_angstrom": {"symbols": ["Cu", "Cu", "Cu", "Cu", "Cu", "Cu", "Cu", "Cu", "Cu", "Cu", "Cu", "Cu", "Cu", "Cu", "Cu", "Cu", "Cu", "Cu", "Cu", "Cu", "Cu", "Cu", "Cu", "Cu", "Cu", "Cu", "Cu", "Cu", "Cu", "Cu", "Cu", "Cu", "Cu", "Cu", "Cu", "Cu", "Cu", "Cu", "Cu", "Cu", "Cu", "Cu", "Cu", "Cu", "Cu", "Cu", "Cu", "Cu", "Cu", "Cu", "Cu", "Cu", "Cu", "Cu", "Cu", "Cu", "Cu", "Cu", "Cu", "Cu", "Cu", "Cu", "Cu", "Cu", "Cu", "Cu", "Cu", "Cu", "Cu", "Cu", "Cu", "Cu", "Cu", "Cu", "Cu", "Cu", "Cu", "Cu", "Cu", "Cu", "Cu", "Cu", "Cu", "Cu", "Cu", "Cu", "Cu", "Cu", "Cu", "Cu", "Cu", "Cu", "Cu", "Cu", "Cu", "Cu", "Cu", "Cu", "Cu", "Cu", "Cu", "Cu", "Cu", "Cu", "Cu", "Cu", "Cu", "Cu"], "cell": [[10.7304, 0.0, 0.0], [0.0, 10.7304, 0.0], [0.0, 0.0, 10.7304]], "positions": [[-0.0, -0.0, -0.0], [-0.0, 1.7884, 1.7884], [1.7884, -0.0, 1.7884], [1.7884, 1.7884, -0.0], [-0.0, -0.0, 3.5768], [-0.0, 1.7884, 5.3652], [1.7884, -0.0, 5.3652], [1.7884, 1.7884, 3.5768], [-0.0, -0.0, 7.1536], [-0.0, 1.7884, 8.942], [1.7884, -0.0, 8.942], [1.7884, 1.7884, 7.1536], [-0.0, 3.5768, -0.0], [-0.0, 5.3652, 1.7884], [1.7884, 3.5768, 1.7884], [1.7884, 5.3652, -0.0], [-0.0, 3.5768, 3.5768], [-0.0, 5.3652, 5.3652], [1.7884, 3.5768, 5.3652], [1.7884, 5.3652, 3.5768], [-0.0, 3.5768, 7.1536], [-0.0, 5.3652, 8.942], [1.7884, 3.5768, 8.942], [1.7884, 5.3652, 7.1536], [-0.0, 7.1536, -0.0], [-0.0, 8.942, 1.7884], [1.7884, 7.1536, 1.7884], [1.7884, 8.942, -0.0], [-0.0, 7.1536, 3.5768], [-0.0, 8.942, 5.3652], [1.7884, 7.1536, 5.3652], [1.7884, 8.942, 3.5768], [-0.0, 7.1536, 7.1536], [-0.0, 8.942, 8.942], [1.7884, 7.1536, 8.942], [1.7884, 8.942, 7.1536], [3.5768, -0.0, -0.0], [3.5768, 1.7884, 1.7884], [5.3652, -0.0, 1.7884], [5.3652, 1.7884, -0.0], [3.5768, -0.0, 3.5768], [3.5768, 1.7884, 5.3652], [5.3652, -0.0, 5.3652], [5.3652, 1.7884, 3.5768], [3.5768, -0.0, 7.1536], [3.5768, 1.7884, 8.942], [5.3652, -0.0, 8.942], [5.3652, 1.7884, 7.1536], [3.5768, 3.5768, -0.0], [3.5768, 5.3652, 1.7884], [5.3652, 3.5768, 1.7884], [5.3652, 5.3652, -0.0], [3.5768, 3.5768, 3.5768], [3.5768, 5.3652, 5.3652], [5.3652, 3.5768, 5.3652], [5.3652, 5.3652, 3.5768], [3.5768, 3.5768, 7.1536], [3.5768, 5.3652, 8.942], [5.3652, 3.5768, 8.942], [5.3652, 5.3652, 7.1536], [3.5768, 7.1536, -0.0], [3.5768, 8.942, 1.7884], [5.3652, 7.1536, 1.7884], [5.3652, 8.942, -0.0], [3.5768, 7.1536, 3.5768], [3.5768, 8.942, 5.3652], [5.3652, 7.1536, 5.3652], [5.3652, 8.942, 3.5768], [3.5768, 7.1536, 7.1536], [3.5768, 8.942, 8.942], [5.3652, 7.1536, 8.942], [5.3652, 8.942, 7.1536], [7.1536, -0.0, -0.0], [7.1536, 1.7884, 1.7884], [8.942, -0.0, 1.7884], [8.942, 1.7884, -0.0], [7.1536, -0.0, 3.5768], [7.1536, 1.7884, 5.3652], [8.942, -0.0, 5.3652], [8.942, 1.7884, 3.5768], [7.1536, -0.0, 7.1536], [7.1536, 1.7884, 8.942], [8.942, -0.0, 8.942], [8.942, 1.7884, 7.1536], [7.1536, 3.5768, -0.0], [7.1536, 5.3652, 1.7884], [8.942, 3.5768, 1.7884], [8.942, 5.3652, -0.0], [7.1536, 3.5768, 3.5768], [7.1536, 5.3652, 5.3652], [8.942, 3.5768, 5.3652], [8.942, 5.3652, 3.5768], [7.1536, 3.5768, 7.1536], [7.1536, 5.3652, 8.942], [8.942, 3.5768, 8.942], [8.942, 5.3652, 7.1536], [7.1536, 7.1536, -0.0], [7.1536, 8.942, 1.7884], [8.942, 7.1536, 1.7884], [8.942, 8.942, -0.0], [7.1536, 7.1536, 3.5768], [7.1536, 8.942, 5.3652], [8.942, 7.1536, 5.3652], [8.942, 8.942, 3.5768], [7.1536, 7.1536, 7.1536], [7.1536, 8.942, 8.942], [8.942, 7.1536, 8.942], [8.942, 8.942, 7.1536]]}}, {"cell": "grain with one Ir", "site": "in place of one Cu, 12 neighbours at 2.56 Å and the next at 3.59", "energy_from_the_grain_eV": 0.0, "k_mesh": [6, 6, 6], "energy_eV": -721490.5828290965, "stress_GPa": [[-0.525, -0.0, -0.0], [-0.0, -0.525, -0.0], [-0.0, -0.0, -0.525]], "total_site_moment_bohr_magnetons": 0.0, "start_made_by": "relaxation in the learned potential PET-OMat", "start_angstrom": {"symbols": ["Ir", "Cu", "Cu", "Cu", "Cu", "Cu", "Cu", "Cu", "Cu", "Cu", "Cu", "Cu", "Cu", "Cu", "Cu", "Cu", "Cu", "Cu", "Cu", "Cu", "Cu", "Cu", "Cu", "Cu", "Cu", "Cu", "Cu", "Cu", "Cu", "Cu", "Cu", "Cu", "Cu", "Cu", "Cu", "Cu", "Cu", "Cu", "Cu", "Cu", "Cu", "Cu", "Cu", "Cu", "Cu", "Cu", "Cu", "Cu", "Cu", "Cu", "Cu", "Cu", "Cu", "Cu", "Cu", "Cu", "Cu", "Cu", "Cu", "Cu", "Cu", "Cu", "Cu", "Cu", "Cu", "Cu", "Cu", "Cu", "Cu", "Cu", "Cu", "Cu", "Cu", "Cu", "Cu", "Cu", "Cu", "Cu", "Cu", "Cu", "Cu", "Cu", "Cu", "Cu", "Cu", "Cu", "Cu", "Cu", "Cu", "Cu", "Cu", "Cu", "Cu", "Cu", "Cu", "Cu", "Cu", "Cu", "Cu", "Cu", "Cu", "Cu", "Cu", "Cu", "Cu", "Cu", "Cu", "Cu"], "cell": [[10.7304, 0.0, 0.0], [0.0, 10.7304, 0.0], [0.0, 0.0, 10.7304]], "positions": [[0.001142, 0.002503, 0.005775], [0.001142, 1.813051, 1.816323], [1.811689, 0.002503, 1.816323], [1.811689, 1.813051, 0.005775], [0.001142, 0.002503, 3.592929], [0.001142, 1.7944, 5.370975], [1.793038, 0.002503, 5.370975], [1.794113, 1.795475, 3.590825], [0.001142, 0.002503, 7.149021], [0.001142, 1.813051, 8.925627], [1.811689, 0.002503, 8.925627], [1.794113, 1.795475, 7.151125], [0.001142, 3.589657, 0.005775], [0.001142, 5.367703, 1.797672], [1.794113, 3.587553, 1.798747], [1.793038, 5.367703, 0.005775], [0.001142, 3.583115, 3.586387], [0.001142, 5.367703, 5.370975], [1.791576, 3.58279, 5.370975], [1.791576, 5.367703, 3.586062], [0.001142, 3.583115, 7.155563], [0.001142, 5.367703, 8.944278], [1.794113, 3.587553, 8.943203], [1.791576, 5.367703, 7.155889], [0.001142, 7.145749, 0.005775], [0.001142, 8.922355, 1.816323], [1.794113, 7.147853, 1.798747], [1.811689, 8.922355, 0.005775], [0.001142, 7.152291, 3.586387], [0.001142, 8.941006, 5.370975], [1.791576, 7.152617, 5.370975], [1.794113, 8.939931, 3.590825], [0.001142, 7.152291, 7.155563], [0.001142, 8.922355, 8.925627], [1.794113, 7.147853, 8.943203], [1.794113, 8.939931, 7.151125], [3.588295, 0.002503, 0.005775], [3.586192, 1.795475, 1.798747], [5.366342, 0.002503, 1.797672], [5.366342, 1.7944, 0.005775], [3.581753, 0.002503, 3.586387], [3.581428, 1.792937, 5.370975], [5.366342, 0.002503, 5.370975], [5.366342, 1.792937, 3.586062], [3.581753, 0.002503, 7.155563], [3.586192, 1.795475, 8.943203], [5.366342, 0.002503, 8.944278], [5.366342, 1.792937, 7.155889], [3.581753, 3.583115, 0.005775], [3.581428, 5.367703, 1.796209], [5.366342, 3.58279, 1.796209], [5.366342, 5.367703, 0.005775], [3.580531, 3.581892, 3.585164], [3.579877, 5.367703, 5.370975], [5.366342, 3.581239, 5.370975], [5.366342, 5.367703, 3.584511], [3.580531, 3.581892, 7.156786], [3.581428, 5.367703, 8.945741], [5.366342, 3.58279, 8.945741], [5.366342, 5.367703, 7.157439], [3.581753, 7.152291, 0.005775], [3.586192, 8.939931, 1.798747], [5.366342, 7.152617, 1.796209], [5.366342, 8.941006, 0.005775], [3.580531, 7.153514, 3.585164], [3.581428, 8.942469, 5.370975], [5.366342, 7.154167, 5.370975], [5.366342, 8.942469, 3.586062], [3.580531, 7.153514, 7.156786], [3.586192, 8.939931, 8.943203], [5.366342, 7.152617, 8.945741], [5.366342, 8.942469, 7.155889], [7.144388, 0.002503, 0.005775], [7.146491, 1.795475, 1.798747], [8.920994, 0.002503, 1.816323], [8.920994, 1.813051, 0.005775], [7.15093, 0.002503, 3.586387], [7.151255, 1.792937, 5.370975], [8.939645, 0.002503, 5.370975], [8.93857, 1.795475, 3.590825], [7.15093, 0.002503, 7.155563], [7.146491, 1.795475, 8.943203], [8.920994, 0.002503, 8.925627], [8.93857, 1.795475, 7.151125], [7.15093, 3.583115, 0.005775], [7.151255, 5.367703, 1.796209], [8.93857, 3.587553, 1.798747], [8.939645, 5.367703, 0.005775], [7.152153, 3.581892, 3.585164], [7.152806, 5.367703, 5.370975], [8.941108, 3.58279, 5.370975], [8.941108, 5.367703, 3.586062], [7.152153, 3.581892, 7.156786], [7.151255, 5.367703, 8.945741], [8.93857, 3.587553, 8.943203], [8.941108, 5.367703, 7.155889], [7.15093, 7.152291, 0.005775], [7.146491, 8.939931, 1.798747], [8.93857, 7.147853, 1.798747], [8.920994, 8.922355, 0.005775], [7.152153, 7.153514, 3.585164], [7.151255, 8.942469, 5.370975], [8.941108, 7.152617, 5.370975], [8.93857, 8.939931, 3.590825], [7.152153, 7.153514, 7.156786], [7.146491, 8.939931, 8.943203], [8.93857, 7.147853, 8.943203], [8.93857, 8.939931, 7.151125]]}, "relaxed_by_dft_angstrom": {"symbols": ["Ir", "Cu", "Cu", "Cu", "Cu", "Cu", "Cu", "Cu", "Cu", "Cu", "Cu", "Cu", "Cu", "Cu", "Cu", "Cu", "Cu", "Cu", "Cu", "Cu", "Cu", "Cu", "Cu", "Cu", "Cu", "Cu", "Cu", "Cu", "Cu", "Cu", "Cu", "Cu", "Cu", "Cu", "Cu", "Cu", "Cu", "Cu", "Cu", "Cu", "Cu", "Cu", "Cu", "Cu", "Cu", "Cu", "Cu", "Cu", "Cu", "Cu", "Cu", "Cu", "Cu", "Cu", "Cu", "Cu", "Cu", "Cu", "Cu", "Cu", "Cu", "Cu", "Cu", "Cu", "Cu", "Cu", "Cu", "Cu", "Cu", "Cu", "Cu", "Cu", "Cu", "Cu", "Cu", "Cu", "Cu", "Cu", "Cu", "Cu", "Cu", "Cu", "Cu", "Cu", "Cu", "Cu", "Cu", "Cu", "Cu", "Cu", "Cu", "Cu", "Cu", "Cu", "Cu", "Cu", "Cu", "Cu", "Cu", "Cu", "Cu", "Cu", "Cu", "Cu", "Cu", "Cu", "Cu", "Cu"], "cell": [[10.7304, 0.0, 0.0], [0.0, 10.7304, 0.0], [0.0, 0.0, 10.7304]], "positions": [[0.001142, 0.002503, 0.005775], [0.001142, 1.813051, 1.816323], [1.81169, 0.002503, 1.816323], [1.81169, 1.813051, 0.005775], [0.001142, 0.002503, 3.592929], [0.001142, 1.7944, 5.370975], [1.793039, 0.002503, 5.370975], [1.794114, 1.795475, 3.590825], [0.001142, 0.002503, 7.149021], [0.001142, 1.813051, 8.925627], [1.81169, 0.002503, 8.925627], [1.794114, 1.795475, 7.151125], [0.001142, 3.589657, 0.005775], [0.001142, 5.367703, 1.797672], [1.794114, 3.587553, 1.798747], [1.793039, 5.367703, 0.005775], [0.001142, 3.583115, 3.586387], [0.001142, 5.367703, 5.370975], [1.791576, 3.58279, 5.370975], [1.791576, 5.367703, 3.586062], [0.001142, 3.583115, 7.155563], [0.001142, 5.367703, 8.944278], [1.794114, 3.587553, 8.943203], [1.791576, 5.367703, 7.155889], [0.001142, 7.145749, 0.005775], [0.001142, 8.922355, 1.816323], [1.794114, 7.147853, 1.798747], [1.81169, 8.922355, 0.005775], [0.001142, 7.152291, 3.586387], [0.001142, 8.941006, 5.370975], [1.791576, 7.152617, 5.370975], [1.794114, 8.939931, 3.590825], [0.001142, 7.152291, 7.155563], [0.001142, 8.922355, 8.925627], [1.794114, 7.147853, 8.943203], [1.794114, 8.939931, 7.151125], [3.588296, 0.002503, 0.005775], [3.586192, 1.795475, 1.798747], [5.366342, 0.002503, 1.797672], [5.366342, 1.7944, 0.005775], [3.581754, 0.002503, 3.586387], [3.581428, 1.792937, 5.370975], [5.366342, 0.002503, 5.370975], [5.366342, 1.792937, 3.586062], [3.581754, 0.002503, 7.155563], [3.586192, 1.795475, 8.943203], [5.366342, 0.002503, 8.944278], [5.366342, 1.792937, 7.155889], [3.581754, 3.583115, 0.005775], [3.581428, 5.367703, 1.796209], [5.366342, 3.58279, 1.796209], [5.366342, 5.367703, 0.005775], [3.580531, 3.581892, 3.585164], [3.579878, 5.367703, 5.370975], [5.366342, 3.581239, 5.370975], [5.366342, 5.367703, 3.584511], [3.580531, 3.581892, 7.156786], [3.581428, 5.367703, 8.945741], [5.366342, 3.58279, 8.945741], [5.366342, 5.367703, 7.157439], [3.581754, 7.152291, 0.005775], [3.586192, 8.939931, 1.798747], [5.366342, 7.152617, 1.796209], [5.366342, 8.941006, 0.005775], [3.580531, 7.153514, 3.585164], [3.581428, 8.942469, 5.370975], [5.366342, 7.154167, 5.370975], [5.366342, 8.942469, 3.586062], [3.580531, 7.153514, 7.156786], [3.586192, 8.939931, 8.943203], [5.366342, 7.152617, 8.945741], [5.366342, 8.942469, 7.155889], [7.144388, 0.002503, 0.005775], [7.146492, 1.795475, 1.798747], [8.920994, 0.002503, 1.816323], [8.920994, 1.813051, 0.005775], [7.15093, 0.002503, 3.586387], [7.151255, 1.792937, 5.370975], [8.939645, 0.002503, 5.370975], [8.93857, 1.795475, 3.590825], [7.15093, 0.002503, 7.155563], [7.146492, 1.795475, 8.943203], [8.920994, 0.002503, 8.925627], [8.93857, 1.795475, 7.151125], [7.15093, 3.583115, 0.005775], [7.151255, 5.367703, 1.796209], [8.93857, 3.587553, 1.798747], [8.939645, 5.367703, 0.005775], [7.152153, 3.581892, 3.585164], [7.152806, 5.367703, 5.370975], [8.941108, 3.58279, 5.370975], [8.941108, 5.367703, 3.586062], [7.152153, 3.581892, 7.156786], [7.151255, 5.367703, 8.945741], [8.93857, 3.587553, 8.943203], [8.941108, 5.367703, 7.155889], [7.15093, 7.152291, 0.005775], [7.146492, 8.939931, 1.798747], [8.93857, 7.147853, 1.798747], [8.920994, 8.922355, 0.005775], [7.152153, 7.153514, 3.585164], [7.151255, 8.942469, 5.370975], [8.941108, 7.152617, 5.370975], [8.93857, 8.939931, 3.590825], [7.152153, 7.153514, 7.156786], [7.146492, 8.939931, 8.943203], [8.93857, 7.147853, 8.943203], [8.93857, 8.939931, 7.151125]]}}, {"cell": "close-packed stack, pure, with no fault", "dft_version": "0.2.0", "k_mesh": [17, 17, 6], "energy_eV": -159149.63501118048, "stress_GPa": [[0.0188, -0.0, 0.0], [-0.0, 0.0188, -0.0], [0.0, -0.0, -0.026]], "total_site_moment_bohr_magnetons": 0.0, "start_made_by": "the ideal lattice", "start_angstrom": {"symbols": ["Cu", "Cu", "Cu", "Cu", "Cu", "Cu", "Cu", "Cu", "Cu", "Cu", "Cu", "Cu", "Cu", "Cu", "Cu", "Cu", "Cu", "Cu", "Cu", "Cu", "Cu", "Cu", "Cu", "Cu"], "cell": [[5.058642, -0.0, 0.0], [2.529321, 4.380912, 0.0], [0.0, -0.0, 12.391091]], "positions": [[0.0, 0.0, 0.0], [1.26466, 2.190456, 0.0], [2.529321, -0.0, 0.0], [3.793981, 2.190456, 0.0], [1.26466, 0.730152, 2.065182], [2.529321, 2.920608, 2.065182], [3.793981, 0.730152, 2.065182], [5.058642, 2.920608, 2.065182], [2.529321, 1.460304, 4.130364], [3.793981, 3.65076, 4.130364], [5.058642, 1.460304, 4.130364], [6.323302, 3.65076, 4.130364], [3.793981, 2.190456, 6.195546], [2.529321, -0.0, 6.195546], [1.26466, 2.190456, 6.195546], [0.0, -0.0, 6.195546], [5.058642, 2.920608, 8.260728], [3.793981, 0.730152, 8.260728], [2.529321, 2.920608, 8.260728], [1.26466, 0.730152, 8.260728], [6.323302, 3.65076, 10.32591], [5.058642, 1.460304, 10.32591], [3.793981, 3.65076, 10.32591], [2.529321, 1.460304, 10.32591]]}, "relaxed_by_dft_angstrom": {"symbols": ["Cu", "Cu", "Cu", "Cu", "Cu", "Cu", "Cu", "Cu", "Cu", "Cu", "Cu", "Cu", "Cu", "Cu", "Cu", "Cu", "Cu", "Cu", "Cu", "Cu", "Cu", "Cu", "Cu", "Cu"], "cell": [[5.058642, 0.0, 0.0], [2.529321, 4.380912, 0.0], [0.0, 0.0, 12.391091]], "positions": [[-0.0, -0.0, 0.0], [1.26466, 2.190456, 0.0], [2.529321, -0.0, 0.0], [3.793981, 2.190456, 0.0], [1.26466, 0.730152, 2.065182], [2.529321, 2.920608, 2.065182], [3.793981, 0.730152, 2.065182], [5.058642, 2.920608, 2.065182], [2.529321, 1.460304, 4.130364], [3.793981, 3.65076, 4.130364], [5.058642, 1.460304, 4.130364], [6.323302, 3.65076, 4.130364], [3.793981, 2.190456, 6.195546], [2.529321, -0.0, 6.195546], [1.26466, 2.190456, 6.195546], [-0.0, -0.0, 6.195546], [5.058642, 2.920608, 8.260728], [3.793981, 0.730152, 8.260728], [2.529321, 2.920608, 8.260728], [1.26466, 0.730152, 8.260728], [6.323302, 3.65076, 10.32591], [5.058642, 1.460304, 10.32591], [3.793981, 3.65076, 10.32591], [2.529321, 1.460304, 10.32591]]}}, {"cell": "close-packed stack, pure, with a fault", "dft_version": "0.2.0", "k_mesh": [17, 17, 6], "energy_eV": -159149.56436518327, "stress_GPa": [[0.0863, -0.001, 0.0045], [-0.001, 0.0851, -0.0026], [0.0045, -0.0026, -0.3107]], "total_site_moment_bohr_magnetons": 0.0, "start_made_by": "the ideal lattice", "start_angstrom": {"symbols": ["Cu", "Cu", "Cu", "Cu", "Cu", "Cu", "Cu", "Cu", "Cu", "Cu", "Cu", "Cu", "Cu", "Cu", "Cu", "Cu", "Cu", "Cu", "Cu", "Cu", "Cu", "Cu", "Cu", "Cu"], "cell": [[5.058642, -0.0, 0.0], [2.529321, 4.380912, 0.0], [-1.26466, 0.730152, 12.391091]], "positions": [[0.0, 0.0, 0.0], [1.26466, 2.190456, 0.0], [2.529321, -0.0, 0.0], [3.793981, 2.190456, 0.0], [1.26466, 0.730152, 2.065182], [2.529321, 2.920608, 2.065182], [3.793981, 0.730152, 2.065182], [5.058642, 2.920608, 2.065182], [2.529321, 1.460304, 4.130364], [3.793981, 3.65076, 4.130364], [5.058642, 1.460304, 4.130364], [6.323302, 3.65076, 4.130364], [3.793981, 2.190456, 6.195546], [5.058642, 4.380912, 6.195546], [1.26466, 2.190456, 6.195546], [2.529321, 4.380912, 6.195546], [5.058642, 2.920608, 8.260728], [3.793981, 0.730152, 8.260728], [2.529321, 2.920608, 8.260728], [1.26466, 0.730152, 8.260728], [1.26466, 3.65076, 10.32591], [0.0, 1.460304, 10.32591], [3.793981, 3.65076, 10.32591], [2.529321, 1.460304, 10.32591]]}, "relaxed_by_dft_angstrom": {"symbols": ["Cu", "Cu", "Cu", "Cu", "Cu", "Cu", "Cu", "Cu", "Cu", "Cu", "Cu", "Cu", "Cu", "Cu", "Cu", "Cu", "Cu", "Cu", "Cu", "Cu", "Cu", "Cu", "Cu", "Cu"], "cell": [[5.058642, 0.0, 0.0], [2.529321, 4.380912, 0.0], [-1.26466, 0.730152, 12.391091]], "positions": [[2.9e-05, -1.7e-05, 0.003569], [1.264689, 2.190439, 0.003569], [2.52935, -1.7e-05, 0.003569], [3.79401, 2.190439, 0.003569], [1.264682, 0.730139, 2.069665], [2.529342, 2.920595, 2.069665], [3.794003, 0.730139, 2.069665], [5.058663, 2.920595, 2.069665], [2.52933, 1.460299, 4.131481], [3.793991, 3.650755, 4.131481], [5.058651, 1.460299, 4.131481], [6.323312, 3.650755, 4.131481], [3.793972, 2.190461, 6.194429], [5.058632, 4.380917, 6.194429], [1.264651, 2.190461, 6.194429], [2.529311, 4.380917, 6.194429], [5.05862, 2.920621, 8.256245], [3.79396, 0.730165, 8.256245], [2.529299, 2.920621, 8.256245], [1.264639, 0.730165, 8.256245], [1.264631, 3.650777, 10.322341], [-2.9e-05, 1.460321, 10.322341], [3.793952, 3.650777, 10.322341], [2.529292, 1.460321, 10.322341]]}}, {"cell": "close-packed stack, one Ir, with no fault", "k_mesh": [17, 17, 6], "energy_eV": -164466.9091896878, "stress_GPa": [[-0.4017, -0.0, -0.0], [-0.0, -0.4017, -0.0], [-0.0, -0.0, 0.476]], "total_site_moment_bohr_magnetons": 0.0, "start_made_by": "the ideal lattice", "start_angstrom": {"symbols": ["Ir", "Cu", "Cu", "Cu", "Cu", "Cu", "Cu", "Cu", "Cu", "Cu", "Cu", "Cu", "Cu", "Cu", "Cu", "Cu", "Cu", "Cu", "Cu", "Cu", "Cu", "Cu", "Cu", "Cu"], "cell": [[5.081269, -0.0, 0.0], [2.540635, 4.400508, 0.0], [0.0, 0.0, 12.446517]], "positions": [[0.0, 0.0, 0.0], [1.270317, 2.200254, 0.0], [2.540635, -0.0, 0.0], [3.810952, 2.200254, 0.0], [1.270317, 0.733418, 2.07442], [2.540635, 2.933672, 2.07442], [3.810952, 0.733418, 2.07442], [5.081269, 2.933672, 2.07442], [2.540635, 1.466836, 4.148839], [3.810952, 3.66709, 4.148839], [5.081269, 1.466836, 4.148839], [6.351587, 3.66709, 4.148839], [3.810952, 2.200254, 6.223259], [2.540635, 0.0, 6.223259], [1.270317, 2.200254, 6.223259], [-0.0, 0.0, 6.223259], [5.081269, 2.933672, 8.297678], [3.810952, 0.733418, 8.297678], [2.540635, 2.933672, 8.297678], [1.270317, 0.733418, 8.297678], [6.351587, 3.66709, 10.372098], [5.081269, 1.466836, 10.372098], [3.810952, 3.66709, 10.372098], [2.540635, 1.466836, 10.372098]]}, "relaxed_by_dft_angstrom": {"symbols": ["Ir", "Cu", "Cu", "Cu", "Cu", "Cu", "Cu", "Cu", "Cu", "Cu", "Cu", "Cu", "Cu", "Cu", "Cu", "Cu", "Cu", "Cu", "Cu", "Cu", "Cu", "Cu", "Cu", "Cu"], "cell": [[5.081269, 0.0, 0.0], [2.540635, 4.400508, 0.0], [0.0, 0.0, 12.446517]], "positions": [[0.0, -0.0, 0.0], [1.270318, 2.200254, 0.0], [2.540634, -0.0, 0.0], [3.810952, 2.200254, 0.0], [1.277912, 0.737803, 2.106038], [2.540635, 2.924903, 2.106038], [3.803357, 0.737803, 2.106038], [5.081269, 2.933672, 2.090679], [2.540635, 1.466836, 4.160801], [3.812931, 3.665948, 4.159802], [5.081269, 1.469121, 4.159802], [6.349608, 3.665948, 4.159802], [3.810952, 2.200254, 6.223259], [2.540634, -0.0, 6.223259], [1.270318, 2.200254, 6.223259], [0.0, -0.0, 6.223259], [5.081269, 2.933672, 8.285716], [3.808973, 0.73456, 8.286715], [2.540635, 2.931387, 8.286715], [1.272296, 0.73456, 8.286715], [6.343992, 3.662705, 10.340479], [5.081269, 1.475605, 10.340479], [3.818547, 3.662705, 10.340479], [2.540635, 1.466836, 10.355839]]}}, {"cell": "close-packed stack, one Ir in layer 1 from a fault", "k_mesh": [17, 17, 6], "energy_eV": -164466.78124827828, "stress_GPa": [[-0.3391, 0.0003, -0.1484], [0.0003, -0.3387, 0.0857], [-0.1484, 0.0857, 0.1124]], "total_site_moment_bohr_magnetons": 0.0, "start_made_by": "the ideal lattice", "start_angstrom": {"symbols": ["Ir", "Cu", "Cu", "Cu", "Cu", "Cu", "Cu", "Cu", "Cu", "Cu", "Cu", "Cu", "Cu", "Cu", "Cu", "Cu", "Cu", "Cu", "Cu", "Cu", "Cu", "Cu", "Cu", "Cu"], "cell": [[5.081269, -0.0, 0.0], [2.540635, 4.400508, 0.0], [-1.270317, 0.733418, 12.446517]], "positions": [[0.0, 0.0, 0.0], [1.270317, 2.200254, 0.0], [2.540635, -0.0, 0.0], [3.810952, 2.200254, 0.0], [1.270317, 0.733418, 2.07442], [2.540635, 2.933672, 2.07442], [3.810952, 0.733418, 2.07442], [5.081269, 2.933672, 2.07442], [2.540635, 1.466836, 4.148839], [3.810952, 3.66709, 4.148839], [5.081269, 1.466836, 4.148839], [6.351587, 3.66709, 4.148839], [3.810952, 2.200254, 6.223259], [5.081269, 4.400508, 6.223259], [1.270317, 2.200254, 6.223259], [2.540635, 4.400508, 6.223259], [5.081269, 2.933672, 8.297678], [3.810952, 0.733418, 8.297678], [2.540635, 2.933672, 8.297678], [1.270317, 0.733418, 8.297678], [1.270317, 3.66709, 10.372098], [-0.0, 1.466836, 10.372098], [3.810952, 3.66709, 10.372098], [2.540635, 1.466836, 10.372098]]}, "relaxed_by_dft_angstrom": {"symbols": ["Ir", "Cu", "Cu", "Cu", "Cu", "Cu", "Cu", "Cu", "Cu", "Cu", "Cu", "Cu", "Cu", "Cu", "Cu", "Cu", "Cu", "Cu", "Cu", "Cu", "Cu", "Cu", "Cu", "Cu"], "cell": [[5.081269, 0.0, 0.0], [2.540635, 4.400508, 0.0], [-1.270317, 0.733418, 12.446517]], "positions": [[-1e-05, 6e-06, 0.009517], [1.27738, 2.196177, 0.001918], [2.540626, 0.008421, 0.000987], [3.803655, 2.196051, 0.000987], [1.278035, 0.738107, 2.116035], [2.540433, 2.924643, 2.116035], [3.802198, 0.738472, 2.113412], [5.079991, 2.93441, 2.083145], [2.541243, 1.466485, 4.164948], [3.81543, 3.664505, 4.165133], [5.08016, 1.472179, 4.158846], [6.346405, 3.665379, 4.158846], [3.811926, 2.19857, 6.225777], [5.083215, 4.400506, 6.225777], [1.269443, 2.200759, 6.219195], [2.539118, 4.401384, 6.215087], [5.082124, 2.933179, 8.282506], [3.812856, 0.732318, 8.281015], [2.540777, 2.934693, 8.279529], [1.269505, 0.732785, 8.279529], [1.269955, 3.662312, 10.3362], [0.003957, 1.469539, 10.3362], [3.811857, 3.666567, 10.362031], [2.537491, 1.468651, 10.332522]]}}, {"cell": "close-packed stack, one Ir in layer 2 from a fault", "k_mesh": [17, 17, 6], "energy_eV": -164466.7963935602, "stress_GPa": [[-0.286, -0.0439, -0.1924], [-0.0439, -0.3366, 0.1111], [-0.1924, 0.1111, 0.0942]], "total_site_moment_bohr_magnetons": 0.0, "start_made_by": "the ideal lattice", "start_angstrom": {"symbols": ["Cu", "Cu", "Cu", "Cu", "Ir", "Cu", "Cu", "Cu", "Cu", "Cu", "Cu", "Cu", "Cu", "Cu", "Cu", "Cu", "Cu", "Cu", "Cu", "Cu", "Cu", "Cu", "Cu", "Cu"], "cell": [[5.081269, -0.0, 0.0], [2.540635, 4.400508, 0.0], [-1.270317, 0.733418, 12.446517]], "positions": [[0.0, 0.0, 0.0], [1.270317, 2.200254, 0.0], [2.540635, -0.0, 0.0], [3.810952, 2.200254, 0.0], [1.270317, 0.733418, 2.07442], [2.540635, 2.933672, 2.07442], [3.810952, 0.733418, 2.07442], [5.081269, 2.933672, 2.07442], [2.540635, 1.466836, 4.148839], [3.810952, 3.66709, 4.148839], [5.081269, 1.466836, 4.148839], [6.351587, 3.66709, 4.148839], [3.810952, 2.200254, 6.223259], [5.081269, 4.400508, 6.223259], [1.270317, 2.200254, 6.223259], [2.540635, 4.400508, 6.223259], [5.081269, 2.933672, 8.297678], [3.810952, 0.733418, 8.297678], [2.540635, 2.933672, 8.297678], [1.270317, 0.733418, 8.297678], [1.270317, 3.66709, 10.372098], [-0.0, 1.466836, 10.372098], [3.810952, 3.66709, 10.372098], [2.540635, 1.466836, 10.372098]]}, "relaxed_by_dft_angstrom": {"symbols": ["Cu", "Cu", "Cu", "Cu", "Ir", "Cu", "Cu", "Cu", "Cu", "Cu", "Cu", "Cu", "Cu", "Cu", "Cu", "Cu", "Cu", "Cu", "Cu", "Cu", "Cu", "Cu", "Cu", "Cu"], "cell": [[5.081269, 0.0, 0.0], [2.540635, 4.400508, 0.0], [-1.270317, 0.733418, 12.446517]], "positions": [[-0.00497, -0.002042, -0.028914], [1.269601, 2.205579, -0.028914], [2.545232, -0.002655, -0.027119], [3.811565, 2.1999, -0.01342], [1.269489, 0.733896, 2.08376], [2.539868, 2.934115, 2.077328], [3.81019, 0.734037, 2.077591], [5.080352, 2.934022, 2.077591], [2.54758, 1.47198, 4.185191], [3.80997, 3.658503, 4.185191], [5.071456, 1.472502, 4.184186], [6.349284, 3.668419, 4.164277], [3.809952, 2.200831, 6.234957], [5.084397, 4.398702, 6.237853], [1.270755, 2.204308, 6.230977], [2.537343, 4.398102, 6.230977], [5.082796, 2.930486, 8.292444], [3.814474, 0.733689, 8.292444], [2.540895, 2.933522, 8.298691], [1.268976, 0.734193, 8.285698], [1.270476, 3.666998, 10.356174], [0.002675, 1.465292, 10.356797], [3.814128, 3.668172, 10.355709], [2.541286, 1.463544, 10.355709]]}}, {"cell": "close-packed stack, one Ir in layer 3 from a fault", "k_mesh": [17, 17, 6], "energy_eV": -164466.8121022675, "stress_GPa": [[-0.3244, -0.0469, -0.1926], [-0.0469, -0.3785, 0.1112], [-0.1926, 0.1112, 0.1814]], "total_site_moment_bohr_magnetons": 0.0, "start_made_by": "the ideal lattice", "start_angstrom": {"symbols": ["Cu", "Cu", "Cu", "Cu", "Cu", "Cu", "Cu", "Cu", "Ir", "Cu", "Cu", "Cu", "Cu", "Cu", "Cu", "Cu", "Cu", "Cu", "Cu", "Cu", "Cu", "Cu", "Cu", "Cu"], "cell": [[5.081269, -0.0, 0.0], [2.540635, 4.400508, 0.0], [-1.270317, 0.733418, 12.446517]], "positions": [[0.0, 0.0, 0.0], [1.270317, 2.200254, 0.0], [2.540635, -0.0, 0.0], [3.810952, 2.200254, 0.0], [1.270317, 0.733418, 2.07442], [2.540635, 2.933672, 2.07442], [3.810952, 0.733418, 2.07442], [5.081269, 2.933672, 2.07442], [2.540635, 1.466836, 4.148839], [3.810952, 3.66709, 4.148839], [5.081269, 1.466836, 4.148839], [6.351587, 3.66709, 4.148839], [3.810952, 2.200254, 6.223259], [5.081269, 4.400508, 6.223259], [1.270317, 2.200254, 6.223259], [2.540635, 4.400508, 6.223259], [5.081269, 2.933672, 8.297678], [3.810952, 0.733418, 8.297678], [2.540635, 2.933672, 8.297678], [1.270317, 0.733418, 8.297678], [1.270317, 3.66709, 10.372098], [-0.0, 1.466836, 10.372098], [3.810952, 3.66709, 10.372098], [2.540635, 1.466836, 10.372098]]}, "relaxed_by_dft_angstrom": {"symbols": ["Cu", "Cu", "Cu", "Cu", "Cu", "Cu", "Cu", "Cu", "Ir", "Cu", "Cu", "Cu", "Cu", "Cu", "Cu", "Cu", "Cu", "Cu", "Cu", "Cu", "Cu", "Cu", "Cu", "Cu"], "cell": [[5.081269, 0.0, 0.0], [2.540635, 4.400508, 0.0], [-1.270317, 0.733418, 12.446517]], "positions": [[-0.000549, 0.000317, -0.006584], [1.266974, 2.202184, -0.010989], [2.540427, -0.002868, -0.006855], [3.813332, 2.201867, -0.006855], [1.263339, 0.729528, 2.046207], [2.540515, 2.941661, 2.046207], [3.818451, 0.729088, 2.046963], [5.082274, 2.933092, 2.06413], [2.540452, 1.466942, 4.150133], [3.810656, 3.667261, 4.150508], [5.081011, 1.466924, 4.150123], [6.351382, 3.667269, 4.150123], [3.817545, 2.204342, 6.255642], [5.081025, 4.392754, 6.255642], [1.261834, 2.205152, 6.2536], [2.538667, 4.401644, 6.236839], [5.081365, 2.933617, 8.303991], [3.814365, 0.731447, 8.310277], [2.540804, 2.936885, 8.301219], [1.267619, 0.731665, 8.301219], [1.271714, 3.663673, 10.371019], [0.003658, 1.467335, 10.371019], [3.811596, 3.666719, 10.366763], [2.539315, 1.467598, 10.364836]]}}], "run_times": ["r²SCAN equation of state in the DFT code (1 atoms): 16 s on 16 vCPUs (Intel Xeon).", "vibrations with the learned potential PET-OMat (108 atoms): 66 s on 16 vCPUs (Intel Xeon).", "search for sites, and vibrations, with the learned potential PET-OMat (108 atoms): 88 s on 16 vCPUs (Intel Xeon).", "r²SCAN relaxation, 4 runs (24 to 108 atoms): 39 to 157 s each on 16 vCPUs (AMD EPYC, Intel Xeon).", "r²SCAN relaxation, 4 runs (24 atoms): 69 to 248 s each on 60 vCPUs (AMD EPYC).", "search for states of lower symmetry with the learned potential PET-OMat (24 atoms): 22 s on 16 vCPUs (AMD EPYC)."]}